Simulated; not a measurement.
{"property": "core-level binding energies and their shifts (XPS)", "surface": "bare Cu(111)", "species": "ZrBr4 (zirconium tetrabromide), adsorbed whole. Its Zr is bonded to 3 Cu of the surface; 2 of its Br are each bonded to 1 Cu of the surface; 2 of its Br are each bonded to 2 Cu of the surface.", "structure_from": "r²SCAN+rVV10 in our DFT code relaxed it, after a search with a learned potential. It's the lowest structure found in which the adsorbate stays whole, and its reactions, which may lead lower, weren't searched for. In that functional it lies at -1.98 eV from the clean slab and the free adsorbate.", "series": ["Core levels after adsorption of compounds of Zr on bare Cu(111), changing the ligands", "Core levels after adsorption of the compounds MBr4 on bare Cu(111), changing the central atom M", "Core levels after adsorption of ZrBr4 on the metals, nitrides and oxides that meet in selective deposition, changing the surface"], "slab": "The slab was cut from the bulk crystal, with 4 atomic layers. The lowest 2 are held at the bulk's places. Here its cell has 64 Cu, Zr and 4 Br in all, on 0.88 nm², which makes 1.14 of the added species per nm².", "definition": "A binding energy is the energy that takes one electron out of that atom's core shell, with the other electrons relaxed and the nuclei held, as in the main line of an X-ray photoelectron spectrum (XPS). It counts from the Fermi level. For a shift from a gas, the clean face's work function is added. A shift is this line less the other, so that a positive one is a higher binding energy. Its initial-state part is the change in the depth of the shell's Kohn–Sham level without a hole, and its final-state part is the rest, which is negative where the hole is better screened. Satellites, multiplets and vibrations are left out.", "method": "Plane-wave PAW DFT in VASP 6.6.1, in r²SCAN, RPBE and PBEsol, all on that one structure, with a cutoff of 450 eV, real-space projectors, Gaussian smearing of 0.15 eV, a shifted 4×4 mesh, and the Coulomb kernel cut off across the vacuum. The PAW files are Cu, Zr_sv and Br_GW. Each energy is the difference of two self-consistent total energies, with and without the hole (ΔSCF). The hole is spherical and has no spin, and the rest of the core is frozen. The runs have no spin. The electron goes to the Fermi level. Our own classical correction, for a charge and its mirror image with the calculated dipole, takes out the repulsion of the hole's periodic images. Charges are Bader's, from critic2, and count the hole's own. They're only a rough guide to a shift, since a hole makes its atom's basin swell, and the border between two atoms of one element moves easily. So a species' gain of Bader electrons overstates what the hole draws from the slab, most of all where its atom is bonded to the surface. A bond here is a distance within about 0.4 Å of the sum of two covalent radii.", "scale": "The calculation gives only differences, so each functional is made to match one measured line of each element, which no shift depends on: Zr 3d5/2 at 178.8 eV from the Fermi level in zirconium (as given by the X-Ray Data Booklet); Br 3d5/2 at 77.36 eV in HBr gas (as given by Beach, 1985); Cu 2p3/2 at 932.7 eV from the Fermi level in copper (as given by the X-Ray Data Booklet).", "known_errors": "Our lab check was on faces of metals, clean and with atoms or small molecules. r²SCAN missed 19 measured shifts of the substrate's own top atoms by 0.07 eV on average, or 20% of their mean size (RPBE by 0.06 eV and PBEsol by 0.06 eV), and by 0.1 at most, and had the right sign in 15 of the 15 of 0.2 eV or more. It missed 34 binding energies by 0.20 eV on average, or 0.05% (RPBE by 0.26 eV and PBEsol by 0.27 eV), and by 0.7 at most. In a change of those from one species or surface to another it missed by 0.29 eV, or 23% of the changes' mean size. That met our own marks. It had no case like this one, with such a species on this sort of substrate, so these values' errors may be larger. A transition metal's own line in a compound is less sure: r²SCAN missed 6 measured shifts of Ti, Cr, Fe and Co between gases by 0.45 eV on average, or 18% (HSE06 by 0.30 eV). The scale of Zr is set in a metallic crystal, and carries over to other materials less well. On such scales r²SCAN's binding energies of gases were off from measurements by -0.1 to +0.1 eV for Sn, -1.2 to -0.3 eV for Ti, -1.1 to -0.3 eV for Cr, +0.3 to +0.4 eV for Fe and +0.2 to +0.9 eV for Co (at most 0.3%), and no other element was tested. A distance between such a line and another element's has that error too, and shifts between like compounds should be surer. On the molecules by which we chose the PAW files, r²SCAN's shifts differed on average from those of all-electron PySCF, whose whole core relaxes, by 0.05 eV for Zr (2%; 4 molecules; 0.05 eV in the final-state part alone), 0.08 eV for Br (3%; 4 molecules; 0.01 eV in the final-state part alone) and 0.09 eV for Cu (16%; 3 molecules; 0.10 eV in the final-state part alone). In tests on Al, Cu or Ru, a line moved by 0.02 eV on average and 0.07 at most with the holes twice as far apart, at the same coverage (6 holes, in PBEsol); by 0.01 eV on average and 0.02 at most with a finer k-mesh (6 holes, in PBEsol); by 0.04 eV on average and 0.14 at most with a cutoff of 600 eV and exact projectors (6 holes, in r²SCAN). At the top of a tall species the holes' distance moved one by 0.11 eV. No thicker slab of a metal was tested. No shift of a surface species from a free molecule was checked against measurements, and such a one also has the error of the face's vacuum level. The lines are for this coverage, and include the field of the species in the other cells. In three PBEsol tests outside metals, a quarter of the coverage moved a line by 0.14 to 0.37 eV, or 14 to 27% of the species' change to the vacuum level. A line also depends on its structure: bonds 0.02 Å shorter moved one molecule's Hf 4f by 0.22 eV.", "substrate": {"about": "Its own lines are of a hole in a supercell of 64 atoms of the bulk crystal, at the slab's calculated lattice. The scales' crystals have lattices of their own, so even a pure metal's line can differ a little from the one that sets its scale.", "binding_energy_eV": {"Cu 2p3/2": {"r²SCAN": 932.8, "RPBE": 932.81, "PBEsol": 932.81}}, "clean_face's_work_function_eV": {"r²SCAN": 4.85, "RPBE": 4.61, "PBEsol": 4.92}, "work_function_with_the_species_in_r²SCAN_eV": 4.73}, "lines": [{"line": "Zr 3d5/2", "atom": "Zr1", "which_is": "Zr in ZrBr4, bonded to 4 Br, and to 3 Cu of the surface", "atoms_like_it_with_itself": 1, "bond_lengths_ang": {"Br": [2.63, 2.63, 2.66, 2.67], "surface Cu": [2.42, 3.22, 3.23]}, "height_over_the_clean_face's_outermost_heavy_atom_ang": 2.2, "binding_energy_eV": {"r²SCAN": 180.46, "RPBE": 180.29, "PBEsol": 180.27}, "shifts": [{"from": "free ZrBr4's Zr bonded to 4 Br", "eV": {"r²SCAN": -3.49, "RPBE": -3.49, "PBEsol": -3.21}, "initial-state_part_in_r²SCAN_eV": -0.43, "final-state_part_in_r²SCAN_eV": -3.06}], "in_r²SCAN": {"bader_charge_without_and_with_the_hole_e": [1.91, 1.5], "species'_gain_of_bader_electrons_with_the_hole": 1.21, "correction_for_the_hole's_images_already_included_eV": 0.0}}, {"line": "Br 3d5/2", "atom": "Br2", "which_is": "Br in ZrBr4, bonded to Zr, and to 2 Cu of the surface", "atoms_like_it_with_itself": 2, "bond_lengths_ang": {"Zr": [2.66], "surface Cu": [2.79, 2.79]}, "height_over_the_clean_face's_outermost_heavy_atom_ang": 2.5, "binding_energy_eV": {"r²SCAN": 69.01, "RPBE": 69.06, "PBEsol": 69.03}, "shifts": [{"from": "free ZrBr4's Br bonded to Zr", "eV": {"r²SCAN": -2.21, "RPBE": -2.31, "PBEsol": -2.12}, "initial-state_part_in_r²SCAN_eV": 0.24, "final-state_part_in_r²SCAN_eV": -2.45}], "in_r²SCAN": {"bader_charge_without_and_with_the_hole_e": [-0.56, -0.02], "species'_gain_of_bader_electrons_with_the_hole": 0.64, "correction_for_the_hole's_images_already_included_eV": -0.01}}, {"line": "Br 3d5/2", "atom": "Br3", "which_is": "Br in ZrBr4, bonded to Zr, and to Cu of the surface", "atoms_like_it_with_itself": 2, "bond_lengths_ang": {"Zr": [2.63], "surface Cu": [2.58]}, "height_over_the_clean_face's_outermost_heavy_atom_ang": 2.7, "binding_energy_eV": {"r²SCAN": 68.94, "RPBE": 68.99, "PBEsol": 68.96}, "shifts": [{"from": "free ZrBr4's Br bonded to Zr", "eV": {"r²SCAN": -2.28, "RPBE": -2.38, "PBEsol": -2.2}, "initial-state_part_in_r²SCAN_eV": 0.03, "final-state_part_in_r²SCAN_eV": -2.31}], "in_r²SCAN": {"bader_charge_without_and_with_the_hole_e": [-0.56, 0.0], "species'_gain_of_bader_electrons_with_the_hole": 0.66, "correction_for_the_hole's_images_already_included_eV": -0.02}}, {"line": "Cu 2p3/2", "atom": "Cu4", "which_is": "surface Cu bonded to 9 Cu, and to Br and Zr of the species", "atoms_like_it_with_itself": 2, "bond_lengths_ang": {"Cu": "2.52 to 2.63", "species Br": [2.58], "species Zr": [3.23]}, "height_over_the_clean_face's_outermost_heavy_atom_ang": 0.1, "binding_energy_eV": {"r²SCAN": 932.64, "RPBE": 932.64, "PBEsol": 932.64}, "shifts": [{"from": "the substrate's own line", "eV": {"r²SCAN": -0.16, "RPBE": -0.17, "PBEsol": -0.17}, "initial-state_part_in_r²SCAN_eV": -0.21, "final-state_part_in_r²SCAN_eV": 0.05}], "in_r²SCAN": {"bader_charge_without_and_with_the_hole_e": [0.08, 0.58], "correction_for_the_hole's_images_already_included_eV": 0.0}}, {"line": "Cu 2p3/2", "atom": "Cu5", "which_is": "surface Cu bonded to 9 Cu, and to Br of the species", "atoms_like_it_with_itself": 4, "bond_lengths_ang": {"Cu": "2.50 to 2.57", "species Br": [2.79]}, "height_over_the_clean_face's_outermost_heavy_atom_ang": 0.0, "binding_energy_eV": {"r²SCAN": 932.63, "RPBE": 932.62, "PBEsol": 932.62}, "shifts": [{"from": "the substrate's own line", "eV": {"r²SCAN": -0.17, "RPBE": -0.19, "PBEsol": -0.19}, "initial-state_part_in_r²SCAN_eV": -0.34, "final-state_part_in_r²SCAN_eV": 0.17}], "in_r²SCAN": {"bader_charge_without_and_with_the_hole_e": [0.06, 0.56], "correction_for_the_hole's_images_already_included_eV": 0.0}}, {"line": "Cu 2p3/2", "atom": "Cu6", "which_is": "surface Cu bonded to 9 Cu, and to Zr of the species", "atoms_like_it_with_itself": 1, "bond_lengths_ang": {"Cu": "2.36 to 2.54", "species Zr": [2.42]}, "height_over_the_clean_face's_outermost_heavy_atom_ang": -0.3, "binding_energy_eV": {"r²SCAN": 933.35, "RPBE": 933.32, "PBEsol": 933.32}, "shifts": [{"from": "the substrate's own line", "eV": {"r²SCAN": 0.54, "RPBE": 0.51, "PBEsol": 0.51}, "initial-state_part_in_r²SCAN_eV": 0.85, "final-state_part_in_r²SCAN_eV": -0.31}], "in_r²SCAN": {"bader_charge_without_and_with_the_hole_e": [-0.39, 0.06], "correction_for_the_hole's_images_already_included_eV": 0.0}}], "agreement_of_the_functionals": {"shifts_whose_sign_they_agree_on": 6, "shifts_whose_sign_they_disagree_on": 0, "their_mean_span": "0.12 eV, or 8% of the shifts' mean size"}, "clean_face's_top_atoms'_binding_energies_in_r²SCAN_eV": ["Cu bonded to 9 Cu, 0.0 Å deep: 932.48", "Cu bonded to 12 Cu, 2.0 Å deep: 932.77"], "structure": {"about": "In Å, with z along the outward normal. The atoms with lines are numbered, and the rest of the species and the slab's nearest atoms follow.", "cell_ang": [[10.07, 0.0, 0.0], [-5.035, 8.721, 0.0], [0.0, 0.0, 19.0]], "atoms": ["Zr1 0.00 0.00 0.00", "Br2 -2.28 1.32 0.33", "Br3 -1.28 -2.23 0.54", "Cu4 1.24 2.18 -2.03", "Cu5 -2.54 0.03 -2.13", "Cu6 -0.01 0.01 -2.42", "Br 1.30 2.22 0.55", "Br 2.29 -1.33 0.30", "Cu 1.30 0.76 -4.24", "Cu 0.00 -1.49 -4.24", "Cu -1.29 0.75 -4.26", "Cu -1.29 2.19 -2.13", "Cu -2.49 -1.44 -4.16", "Cu -3.77 0.73 -4.20", "Cu -5.05 0.01 -2.20", "Cu 2.52 0.01 -2.15", "Cu -0.01 4.38 -2.18", "Cu 2.50 4.38 -2.19", "Cu -3.79 -2.17 -2.18", "Cu 3.77 2.20 -2.18", "Cu -1.27 -2.16 -2.03", "Cu -3.82 2.21 -2.18", "Cu 1.25 -2.17 -2.14", "Cu 0.01 2.89 -4.16", "Cu 2.51 2.91 -4.19", "Cu 3.79 -2.18 -2.17", "Cu 2.52 -1.45 -4.20", "Cu -2.51 2.91 -4.20", "Cu -5.03 -1.45 -4.21"]}, "run_times": ["the ground state of a slab in VASP, in PBEsol and then RPBE and then r²SCAN (69 atoms): 1,889 s on 16 vCPUs (AMD EPYC).", "a core hole of a slab in VASP, in PBEsol and then RPBE and then r²SCAN, 6 runs (69 atoms): 1,593 to 2,163 s each on 16 vCPUs (AMD EPYC, Intel Xeon)."]}